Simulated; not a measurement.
{"formula": "PtAl4Si", "space_group": "R-3m", "property": "relaxed structure and formation energy", "method": {"name": "r²SCAN", "program": "dft", "known_error": "On alloys and other crystals with few anions or none in our tests, it missed measured formation enthalpies by 0.05 eV per atom and volumes by 1.5% on average. Its competing phases and elements may have used any of our builds. Put on one zero, their energies agreed within 0.13 meV per atom in nine of ten, but about one magnetic run in fifty ended in another state."}, "notes": ["A learned potential took the relaxation's first steps, and DFT finished it. No distortion of lower symmetry was looked for, except any that an order of spins or orbitals brings, so the crystal may be unstable against one.", "The values with spin–orbit coupling rest on a further run, with no atom moved. All the others leave it out.", "The hull is built from a list of measured and predicted phases of these elements, in the same method. Most of those were relaxed by a learned potential and then loosely by DFT, which in a few left the potential's cell as it was.", "In our tests the cohesive energies of 22 transition metals missed by 0.4 eV per atom on average, and a compound carries its elements' errors in proportion.", "The states at the Fermi level are averaged over about 0.1 eV.", "A label such as Al1 counts that element's sites, in the structure's order.", "The formation energy is relative to fcc Pt, fcc Al and diamond Si."], "values": {"formation_energy_eV_per_atom": -0.491, "energy_above_hull_meV_per_atom": 12, "cohesive_energy_eV_per_atom": 4.61, "band_gap_eV": 0.0, "states_at_fermi_level_per_eV_per_atom": 0.29, "unenhanced_sommerfeld_coefficient_mJ_per_K2_per_mol_of_atoms": 0.69, "density_g_per_cm3": 5.24, "volume_Å3_per_atom": 17.5, "magnetic_order": "none", "formation_energy_with_spin_orbit_eV_per_atom": -0.49, "band_gap_with_spin_orbit_eV": 0.0, "states_at_fermi_level_with_spin_orbit_per_eV_per_atom": 0.29, "dimensions_of_bonding": 3, "is_polar": false, "nearest_neighbours_Å": {"Pt–Al": 2.47, "Al–Si": 2.61}, "neighbours": {"Pt": "8 Al (2 at 2.47 and 6 at 2.55 Å) [cube]", "Al1": "1 Pt at 2.47 Å, 3 Si at 2.61 Å and 6 Al (3 at 3.00 and 3 at 3.07 Å)", "Al2": "3 Pt at 2.55 Å, 1 Si at 2.67 Å and 6 Al (3 at 2.84 and 3 at 3.00 Å)", "Si": "8 Al (6 at 2.61 and 2 at 2.67 Å) [cube]"}, "lowest_mixture_of_other_formulas": [{"formula": "Pt8Al21", "space_group": "I4_1/a", "share_of_atoms": 0.604, "formation_energy_eV_per_atom": -0.809, "structure_is_from": "the Materials Project"}, {"formula": "Al", "share_of_atoms": 0.229}, {"formula": "Si", "share_of_atoms": 0.167}], "energy_above_that_mixture_meV_per_atom": -2}, "structure": {"cell": {"a": 4.225, "c": 20.377}, "sites": [["Pt", "3a", 0, 0, 0], ["Al", "6c", 0, 0, 0.1211], ["Al", "6c", 0, 0, 0.369], ["Si", "3b", 0, 0, 0.5]], "relaxed_in": "r²SCAN", "before_relaxation": {"source": "a calculated one, made by putting other elements into a structure from the Materials Project or the Crystallography Open Database and relaxing it with the learned potential PET-OMat", "space_group": "R-3m", "cell": {"a": 4.266, "c": 20.323}, "sites": [["Pt", "3a", 0, 0, 0], ["Al", "6c", 0, 0, 0.1232], ["Al", "6c", 0, 0, 0.3702], ["Si", "3b", 0, 0, 0.5]]}}, "notes_on_the_results": {"notes": ["The crystal lies 12 meV per atom above another structure of this formula, one built by analogy with a form of PtCuAl₄, in space group P4/mmm. That structure has a formation energy of −0.503 eV per atom and 17.4 Å³ per atom, and is listed with 6 atoms in its primitive cell. On its own mesh of k-points, that structure's gap is zero in r²SCAN.", "No moments survive from a start with parallel spins."]}, "run_times": {"relaxation_and_ground_state": ["The learned potential PET-MAD, first guess at the structure, which DFT may not use (6 atoms): 13 s on 4 vCPUs (AMD EPYC).", "r²SCAN single point, 4 runs (6 atoms): from 7 s (338 k-points, spin-polarised, light settings) to 12 s (864 k-points) on 4 vCPUs (Intel Xeon), summing to 36 s.", "r²SCAN relaxation (6 atoms, 392 k-points, 6 steps): 16 s on 4 vCPUs (Intel Xeon).", "r²SCAN relaxation (6 atoms, 864 k-points, 5 steps): 15 s on 16 vCPUs (Intel Xeon).", "r²SCAN single point with band energies (6 atoms, 500 k-points, bands at 213 k-points): 12 s on 4 vCPUs (Intel Xeon).", "r²SCAN single point with density of states (6 atoms, 196 k-points, 1,568-point k-mesh for the density of states): 12 s on 4 vCPUs (Intel Xeon).", "r²SCAN+SOC single point with density of states (6 atoms, 196 k-points, 1,568-point k-mesh for the density of states): 10 s on 16 vCPUs (Intel Xeon).", "Together these used 13 vCPU-minutes."]}}